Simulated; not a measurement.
{"formula": "Pd5SnSi", "space_group": "P4/mmm", "property": "surface energy and work function", "of": {"face": "(1 0 1)", "termination": "half a plane of Pd, with Pd at 0.70 Å and Pd at 1.02 Å beneath it as cut"}, "method": {"name": "r²SCAN on a slab", "program": "dft", "known_error": "In our r²SCAN tests, work functions were 0.2 eV too low on average and up to 0.7 (37 faces of 16 crystals), and five elements' mean surface energies within 21% of measurement; compounds' are untested."}, "notes": ["The surface stress is rough: in our test on one face of a metal, it went from 0.8 to 1.9 N/m with the mesh and the thickness.", "The cut leaves half of one plane on each side, and a face that ends in a whole plane can have very different values.", "The cut breaks 28.3 Pd–Pd (2.81 to 2.86 Å), 12.6 Pd–Sn (2.81 to 2.86 Å) and 6.3 Pd–Si (2.44 Å) bonds per nm², for the two new faces together.", "The slab is bare and stoichiometric. A learned potential (PET-OMat) chose its cut and starting positions, from which r²SCAN relaxed it. A reconstruction may have been missed, and no other thickness was tried.", "The values leave out spin–orbit coupling."], "structure": {"cell": {"a": 3.972, "c": 6.944}, "sites": [["Pd", "1a", 0, 0, 0], ["Pd", "4i", 0, 0.5, 0.2957], ["Sn", "1c", 0.5, 0.5, 0], ["Si", "1b", 0, 0, 0.5]], "relaxed_in": "r²SCAN", "starting_structure": "a calculated one from the Materials Project", "slab": {"atoms": 56, "thickness_A": 13.8, "surface_cell": {"a": 3.97, "b": 16.0, "gamma": 90.0}}}, "values": {"surface_energy_J_per_m2": 1.54, "work_function_eV": 4.48, "tensile_surface_stress_averaged_over_directions_N_per_m": 1.7, "outer_atoms_move_out_from_slab_middle_A": {"Pd": -0.14}}, "ground_state": {"method": "r²SCAN", "program": "dft", "energy_above_hull_meV_per_atom": 0, "magnetic_order": "none"}, "notes_on_the_results": {"notes": ["Another cut of this face gives 1.54 J/m², as the mean of its two sides."]}, "run_times": {"this_property": ["The learned potential PET-OMat, first guess at the structure, which DFT may not use (7 atoms): 12 s on 4 vCPUs (AMD EPYC).", "The learned potential PET-OMat, screening and relaxations of candidate slabs, 3 runs (at most 112 atoms): from 41 s (1 face) to 4.0 min (13 faces) on 16 vCPUs, summing to 5.4 min.", "r²SCAN relaxation in a fixed cell, 5 runs (cell with vacuum): from 26 s (28 atoms, 49 k-points, 4 steps) to 1.9 min (56 atoms, 30 k-points, 5 steps) on 16 vCPUs (AMD EPYC), summing to 5.5 min.", "r²SCAN single point, 8 runs: from 14 s (14 atoms, 10×10×10 k-mesh) to 1.8 min (56 atoms, 56 k-points, cell with vacuum) on 16 vCPUs (AMD EPYC), summing to 7.2 min.", "r²SCAN single point, 2 runs (7 atoms): 53 s (1,904 k-points) and 73 s (1,862 k-points) on 4 vCPUs (AMD EPYC).", "Together these used 5.0 vCPU-hours.", "These runs were for 5 cuts of its faces together."]}}